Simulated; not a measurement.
{"series": "Zr on Ga's site in different crystals", "what_changes": "the host, in order of its band gap", "about": "These values are gathered from the members' own records, and the series may have further members that aren't given here. A pair of members is compared in the methods that have both. The methods disagree on it if two put it in opposite orders, each by more than any stated margin, and it's otherwise too close to tell if one is within that margin. Signs are counted likewise. A percentage is null where the mean size is within the margin. Agreement between methods doesn't show that they're right.", "quantities": [{"quantity": "the donor level, at which it stops being positive, in eV below the conduction-band bottom", "methods_and_checks": ["Each member is one guest atom in a supercell at one k-point, corrected for the cell's size, and usually by a larger cell in r²SCAN, which in narrow gaps has four. With VASP its structures were searched for in PBEsol and relaxed in r²SCAN, with rVV10 where that is named. The hybrids HSE06 and DD-RSH-CAM, in our DFT code, start mainly from those and from each other's, and r²SCAN's levels are set against HSE06's band edges, so the three aren't independent. Spin–orbit coupling is left out. Where an element has several sites, members may be on different ones. A value that isn't settled is left out, and the members' own records have further doubts. On 104 measured levels r²SCAN was 14% of the gap off on average, which passed our mark. It missed on 3d metals on a site and in Ge. On 105 measured levels HSE06 was 13% of the gap off on average, which passed our mark. It missed on 3d metals on a site, on interstitials and in Ge. On 98 measured levels DD-RSH-CAM was 16% of the gap off on average, which passed our mark. It missed on 3d metals on a site, on interstitials, in Ge, on single acceptors, on interstitial hydrogen and on 3d metals. The tests of the method as it's run here weren't blind: the calculation, and our rules for which values count, were refined after results on those cases had been seen, though nothing was fitted to them. In earlier blind tests against measurement, all three passed our mark on hydrogen and missed it on single donors, and r²SCAN passed it on 3d metals and missed it on single acceptors. A level in the gap is never negative, so the tally of signs says nothing here."], "members": [{"member": "GaSb (F-43m)", "note": "It was also given starting structures that our other runs suggested, which other members may have lacked.", "r²SCAN+rVV10": 0.49, "HSE06": 0.4, "DD-RSH-CAM": 0.68}, {"member": "GaAlSb2 (P-4m2)", "r²SCAN+rVV10": 0.44, "HSE06": 0.52, "DD-RSH-CAM": 0.56}, {"member": "GaAs (F-43m)", "r²SCAN": 0.3, "HSE06": 0.31, "DD-RSH-CAM": 0.48}, {"member": "Ga7AlAs8 (F-43m)", "r²SCAN": 0.39, "HSE06": 0.4, "DD-RSH-CAM": 0.57}, {"member": "GaAlAs2 (P-4m2)", "r²SCAN": 0.61, "HSE06": 0.64, "DD-RSH-CAM": 0.74}, {"member": "ZnInGaO4 (R3m)", "note": "A hydrogen-like model gives it in each method.", "r²SCAN": 0.03, "HSE06": 0.03, "DD-RSH-CAM": 0.03}, {"member": "GaP (F-43m)", "r²SCAN": 0.93, "HSE06": 0.96, "DD-RSH-CAM": 0.92}, {"member": "Ga3AlP4 (P-43m)", "r²SCAN": 0.86, "HSE06": 0.88, "DD-RSH-CAM": 0.87}, {"member": "GaAl3P4 (P-43m)", "note": "It rests on a trapped carrier's orbital in r²SCAN.", "r²SCAN": 0.68, "HSE06": 0.62, "DD-RSH-CAM": 0.67}, {"member": "GaN (P6_3mc)", "note": "A hydrogen-like model gives it in each method.", "r²SCAN": 0.03, "HSE06": 0.03, "DD-RSH-CAM": 0.03}, {"member": "Ga2O3 (C2/m)", "note": "A hydrogen-like model gives it in each method.", "r²SCAN": 0.03, "HSE06": 0.03, "DD-RSH-CAM": 0.03}, {"member": "Ga2O3 (R-3c)", "note": "A hydrogen-like model gives it in each method.", "r²SCAN": 0.02, "HSE06": 0.02, "DD-RSH-CAM": 0.02}, {"member": "GaAl7N8 (Cm)", "note": "It isn't settled in r²SCAN.", "HSE06": 0.68, "DD-RSH-CAM": 0.85}], "agreement": {"margin": 0.05, "all methods": {"on_each_member's_sign": {"agree": 9, "disagree": 0, "too_close_to_tell": 4}, "on_each_pair's_order": {"agree": 64, "disagree": 2, "too_close_to_tell": 12}}, "DD-RSH-CAM against HSE06": {"on_each_member's_sign": {"agree": 9, "disagree": 0, "too_close_to_tell": 4}, "on_each_pair's_order": {"agree": 64, "disagree": 1, "too_close_to_tell": 13}, "mean_difference": 0.0715, "mean_absolute_difference_as_percent_of_the_mean_size": 18.7, "mean_absolute_difference_in_changes_between_members_as_percent_of_their_mean_size": 28.3}, "r²SCAN against HSE06": {"on_each_member's_sign": {"agree": 6, "disagree": 0, "too_close_to_tell": 4}, "on_each_pair's_order": {"agree": 38, "disagree": 0, "too_close_to_tell": 7}, "mean_difference": -0.004, "mean_absolute_difference_as_percent_of_the_mean_size": 4.1, "mean_absolute_difference_in_changes_between_members_as_percent_of_their_mean_size": 6.0}, "r²SCAN+rVV10 against HSE06": {"on_each_member's_sign": {"agree": 2, "disagree": 0}, "on_each_pair's_order": {"agree": 0, "disagree": 0, "too_close_to_tell": 1}, "mean_difference": 0.005, "mean_absolute_difference_as_percent_of_the_mean_size": 18.5, "mean_absolute_difference_in_changes_between_members_as_percent_of_their_mean_size": 141.7}}}, {"quantity": "the acceptor level, at which it turns negative, in eV above the valence-band top", "methods_and_checks": ["Each member is one guest atom in a supercell at one k-point, corrected for the cell's size, and usually by a larger cell in r²SCAN, which in narrow gaps has four. With VASP its structures were searched for in PBEsol and relaxed in r²SCAN, with rVV10 where that is named. The hybrids HSE06 and DD-RSH-CAM, in our DFT code, start mainly from those and from each other's, and r²SCAN's levels are set against HSE06's band edges, so the three aren't independent. Spin–orbit coupling is left out. Where an element has several sites, members may be on different ones. A value that isn't settled is left out, and the members' own records have further doubts. On 104 measured levels r²SCAN was 14% of the gap off on average, which passed our mark. It missed on 3d metals on a site and in Ge. On 105 measured levels HSE06 was 13% of the gap off on average, which passed our mark. It missed on 3d metals on a site, on interstitials and in Ge. On 98 measured levels DD-RSH-CAM was 16% of the gap off on average, which passed our mark. It missed on 3d metals on a site, on interstitials, in Ge, on single acceptors, on interstitial hydrogen and on 3d metals. The tests of the method as it's run here weren't blind: the calculation, and our rules for which values count, were refined after results on those cases had been seen, though nothing was fitted to them. In earlier blind tests against measurement, all three passed our mark on hydrogen and missed it on single donors, and r²SCAN passed it on 3d metals and missed it on single acceptors. A level in the gap is never negative, so the tally of signs says nothing here."], "members": [{"member": "GaSb (F-43m)", "note": "It was also given starting structures that our other runs suggested, which other members may have lacked.", "r²SCAN+rVV10": 0.71, "HSE06": 0.71, "DD-RSH-CAM": 0.67}, {"member": "GaAlSb2 (P-4m2)", "note": "None was found in each method."}, {"member": "GaAs (F-43m)", "note": "None was found in each method."}, {"member": "Ga7AlAs8 (F-43m)", "note": "None was found in each method."}, {"member": "GaAlAs2 (P-4m2)", "note": "None was found in r²SCAN and HSE06.", "DD-RSH-CAM": 2.0}, {"member": "ZnInGaO4 (R3m)", "note": "None is counted, though there may be one, in each method."}, {"member": "GaP (F-43m)", "r²SCAN": 1.92, "HSE06": 1.99, "DD-RSH-CAM": 2.04}, {"member": "Ga3AlP4 (P-43m)", "r²SCAN": 2.14, "HSE06": 2.21, "DD-RSH-CAM": 2.27}, {"member": "GaAl3P4 (P-43m)", "note": "None is counted, though there may be one, in each method."}, {"member": "GaN (P6_3mc)", "note": "None is counted, though there may be one, in each method."}, {"member": "Ga2O3 (C2/m)", "note": "None was found in each method."}, {"member": "Ga2O3 (R-3c)", "note": "None was found in each method."}, {"member": "GaAl7N8 (Cm)", "note": "None is counted, though there may be one, in r²SCAN.", "HSE06": 5.19, "DD-RSH-CAM": 5.81}], "agreement": {"margin": 0.05, "all methods": {"on_each_member's_sign": {"agree": 4, "disagree": 0}, "on_each_pair's_order": {"agree": 6, "disagree": 0}}, "HSE06 against DD-RSH-CAM": {"on_each_member's_sign": {"agree": 4, "disagree": 0}, "on_each_pair's_order": {"agree": 6, "disagree": 0}, "mean_difference": -0.172, "mean_absolute_difference_as_percent_of_the_mean_size": 7.1, "mean_absolute_difference_in_changes_between_members_as_percent_of_their_mean_size": 12.7}, "r²SCAN against DD-RSH-CAM": {"on_each_member's_sign": {"agree": 2, "disagree": 0}, "on_each_pair's_order": {"agree": 1, "disagree": 0}, "mean_difference": -0.125, "mean_absolute_difference_as_percent_of_the_mean_size": 5.8, "mean_absolute_difference_in_changes_between_members_as_percent_of_their_mean_size": 4.3}}}, {"quantity": "formation energy from the elements at 0 K, with the Fermi level in mid-gap, in eV", "methods_and_checks": ["The guest comes from its element at 0 K, and any atom that it replaces returns to its own, so no compound limits their chemical potentials. The Fermi level is in the middle of HSE06's gap, and each method has its own lowest charge there. The elements have r²SCAN's structures and magnetic orders in each method, but for weak moments and moves worth under 0.05 eV, and any change that r²SCAN found in a larger supercell is added in each. Unless it's noted otherwise, the r²SCAN and rev-vdW-DF2 values are VASP's, shifted by our DFT code's difference from it on single points in r²SCAN. The HSE06 value comes from the same code and supercells as its levels, with no dispersion forces. The rev-vdW-DF2 value comes from single points in VASP on r²SCAN's structures and spins, at each charge within 0.5 eV of the lowest in r²SCAN. HSE06's and rev-vdW-DF2's formation energies haven't been checked against measurements."], "members": [{"member": "GaSb (F-43m)", "note": "The charge in mid-gap is 0 in r²SCAN+rVV10, +1 in HSE06, +1 in rev-vdW-DF2. HSE06's value rests on elemental Zr, and a hybrid is poorly suited to a metal with partly filled d bands. It was also given starting structures that our other runs suggested, which other members may have lacked.", "r²SCAN+rVV10": 1.28, "HSE06": 1.43, "rev-vdW-DF2": 1.05}, {"member": "GaAlSb2 (P-4m2)", "note": "HSE06's value rests on elemental Zr, and a hybrid is poorly suited to a metal with partly filled d bands.", "r²SCAN+rVV10": 1.03, "HSE06": 1.24, "rev-vdW-DF2": 1.25}, {"member": "GaAs (F-43m)", "note": "HSE06's value rests on elemental Zr, and a hybrid is poorly suited to a metal with partly filled d bands.", "r²SCAN": 0.51, "HSE06": 0.65, "rev-vdW-DF2": 0.77}, {"member": "Ga7AlAs8 (F-43m)", "note": "HSE06's value rests on elemental Zr, and a hybrid is poorly suited to a metal with partly filled d bands.", "r²SCAN": 0.49, "HSE06": 0.63, "rev-vdW-DF2": 0.73}, {"member": "GaAlAs2 (P-4m2)", "note": "HSE06's value rests on elemental Zr, and a hybrid is poorly suited to a metal with partly filled d bands.", "r²SCAN": 0.43, "HSE06": 0.59, "rev-vdW-DF2": 0.71}, {"member": "ZnInGaO4 (R3m)", "note": "HSE06's value rests on elemental Zr, and a hybrid is poorly suited to a metal with partly filled d bands.", "r²SCAN": -4.63, "HSE06": -4.66, "rev-vdW-DF2": -4.37}, {"member": "GaP (F-43m)", "note": "HSE06's value rests on elemental Zr, and a hybrid is poorly suited to a metal with partly filled d bands.", "r²SCAN": 0.64, "HSE06": 0.75, "rev-vdW-DF2": 0.85}, {"member": "Ga3AlP4 (P-43m)", "note": "HSE06's value rests on elemental Zr, and a hybrid is poorly suited to a metal with partly filled d bands.", "r²SCAN": 0.55, "HSE06": 0.64, "rev-vdW-DF2": 0.79}, {"member": "GaAl3P4 (P-43m)", "note": "HSE06's value rests on elemental Zr, and a hybrid is poorly suited to a metal with partly filled d bands.", "r²SCAN": 0.21, "HSE06": 0.33, "rev-vdW-DF2": 0.46}, {"member": "GaN (P6_3mc)", "note": "HSE06's value rests on elemental Zr, and a hybrid is poorly suited to a metal with partly filled d bands.", "r²SCAN": -1.89, "HSE06": -1.86, "rev-vdW-DF2": -1.65}, {"member": "Ga2O3 (C2/m)", "note": "HSE06's value rests on elemental Zr, and a hybrid is poorly suited to a metal with partly filled d bands.", "r²SCAN": -4.8, "HSE06": -4.85, "rev-vdW-DF2": -4.55}, {"member": "Ga2O3 (R-3c)", "note": "HSE06's value rests on elemental Zr, and a hybrid is poorly suited to a metal with partly filled d bands.", "r²SCAN": -4.49, "HSE06": -4.56, "rev-vdW-DF2": -4.24}, {"member": "GaAl7N8 (Cm)", "note": "HSE06's value rests on elemental Zr, and a hybrid is poorly suited to a metal with partly filled d bands.", "r²SCAN": -1.12, "HSE06": -1.07, "rev-vdW-DF2": -0.93}], "agreement": {"margin": 0.1, "all methods": {"on_each_member's_sign": {"agree": 13, "disagree": 0}, "on_each_pair's_order": {"agree": 68, "disagree": 1, "too_close_to_tell": 9}}, "rev-vdW-DF2 against HSE06": {"on_each_member's_sign": {"agree": 13, "disagree": 0}, "on_each_pair's_order": {"agree": 68, "disagree": 1, "too_close_to_tell": 9}, "mean_difference": 0.124, "mean_absolute_difference_as_percent_of_the_mean_size": 10.2, "mean_absolute_difference_in_changes_between_members_as_percent_of_their_mean_size": 6.8}, "r²SCAN against HSE06": {"on_each_member's_sign": {"agree": 11, "disagree": 0}, "on_each_pair's_order": {"agree": 46, "disagree": 0, "too_close_to_tell": 9}, "mean_difference": -0.0627, "mean_absolute_difference_as_percent_of_the_mean_size": 4.8, "mean_absolute_difference_in_changes_between_members_as_percent_of_their_mean_size": 3.7}, "r²SCAN+rVV10 against HSE06": {"on_each_member's_sign": {"agree": 2, "disagree": 0}, "on_each_pair's_order": {"agree": 1, "disagree": 0}, "mean_difference": -0.18, "mean_absolute_difference_as_percent_of_the_mean_size": 13.5, "mean_absolute_difference_in_changes_between_members_as_percent_of_their_mean_size": 31.6}}}]}